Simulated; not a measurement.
{"formula": "Rh4Zn2GaSi", "space_group": "P4/mmm", "property": "relaxed structure and formation energy", "method": {"name": "r²SCAN", "program": "dft", "known_error": "On alloys and other crystals with few anions or none in our tests, it missed measured formation enthalpies by 0.05 eV per atom and volumes by 1.5% on average. Its competing phases and elements may have used one too. Put on one zero, their energies agreed within 0.13 meV per atom in nine of ten, but about one magnetic run in fifty ended in another state."}, "notes": ["A learned potential took the relaxation's first steps, and DFT finished it. No distortion of lower symmetry was looked for, except any that an order of spins or orbitals brings, so the crystal may be unstable against one.", "The hull is built from a list of measured and predicted phases of these elements, in the same method. Most of those were relaxed by a learned potential and then loosely by DFT, which in a few left the potential's cell as it was.", "In our tests the cohesive energies of 22 transition metals missed by 0.4 eV per atom on average, and a compound carries its elements' errors in proportion.", "The states at the Fermi level are averaged over about 0.1 eV.", "A label such as Zn1 counts that element's sites, in the structure's order.", "Our list of phases has no other structure of this formula, so none was compared."], "values": {"formation_energy_eV_per_atom": -0.718, "energy_above_hull_meV_per_atom": 0, "cohesive_energy_eV_per_atom": 4.74, "band_gap_eV": 0.0, "states_at_fermi_level_per_eV_per_atom": 0.17, "unenhanced_sommerfeld_coefficient_mJ_per_K2_per_mol_of_atoms": 0.41, "density_g_per_cm3": 10.19, "volume_Å3_per_atom": 13.04, "magnetic_order": "none", "dimensions_of_bonding": 3, "is_polar": false, "nearest_neighbours_Å": {"Rh–Si": 2.54, "Rh–Zn": 2.54, "Rh–Ga": 2.6}, "neighbours": {"Rh": "4 Zn (2 at 2.54 and 2 at 2.60 Å), 2 Si at 2.54 Å, 2 Ga at 2.60 Å and 6 Rh (1 at 2.88, 4 at 2.96 and 1 at 3.07 Å)", "Zn1": "8 Rh at 2.54 Å, 4 Si at 2.96 Å and 2 Ga at 2.97 Å", "Zn2": "8 Rh at 2.60 Å, 4 Ga at 2.96 Å and 2 Si at 2.97 Å", "Ga": "8 Rh at 2.60 Å and 6 Zn (4 at 2.96 and 2 at 2.97 Å)", "Si": "8 Rh at 2.54 Å and 6 Zn (4 at 2.96 and 2 at 2.97 Å)"}, "lowest_mixture_of_other_formulas": [{"formula": "Rh3Zn2Si", "space_group": "Cmmm", "share_of_atoms": 0.625, "formation_energy_eV_per_atom": -0.696, "structure_is_from": "Alexandria"}, {"formula": "Rh4ZnGa3", "space_group": "R-3m", "share_of_atoms": 0.333, "formation_energy_eV_per_atom": -0.732, "structure_is_by_analogy": true}, {"formula": "RhSi", "space_group": "Pnma", "share_of_atoms": 0.042, "formation_energy_eV_per_atom": -0.846, "structure_is_from": "the Materials Project"}], "energy_above_that_mixture_meV_per_atom": -4}, "structure": {"cell": {"a": 4.189, "c": 5.948}, "sites": [["Rh", "4i", 0, 0.5, 0.2422], ["Zn", "1a", 0, 0, 0], ["Zn", "1d", 0.5, 0.5, 0.5], ["Ga", "1b", 0, 0, 0.5], ["Si", "1c", 0.5, 0.5, 0]], "relaxed_in": "r²SCAN", "before_relaxation": {"source": "a calculated one from the Open Quantum Materials Database", "space_group": "P4/mmm", "cell": {"a": 4.239, "c": 6.007}, "sites": [["Rh", "4i", 0, 0.5, 0.2419], ["Zn", "1a", 0, 0, 0], ["Zn", "1d", 0.5, 0.5, 0.5], ["Ga", "1b", 0, 0, 0.5], ["Si", "1c", 0.5, 0.5, 0]]}}, "notes_on_the_results": {"notes": ["The formation energy is relative to fcc Rh, hcp Zn, α-Ga and diamond Si.", "The relaxed crystal is itself among the listed phases, one from OQMD.", "No lower state came from starting with parallel spins."]}, "run_times": {"relaxation_and_ground_state": ["The learned potential PET-MAD, first guess at the structure, which DFT may not use (8 atoms): 16 s on 4 vCPUs (AMD EPYC).", "r²SCAN single point, 5 runs (8 atoms): from 8 s (294 k-points, light settings) to 14 s (810 k-points) on 4 vCPUs (AMD EPYC), summing to 50 s.", "r²SCAN relaxation (8 atoms, 392 k-points, 4 steps): 10 s on 4 vCPUs (AMD EPYC).", "r²SCAN single point with band energies (8 atoms, 490 k-points, bands at 207 k-points): 14 s on 4 vCPUs (AMD EPYC).", "Together these used 6.0 vCPU-minutes."]}}